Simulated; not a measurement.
{"formula": "Cs2Ce2O5", "space_group": "C2/m", "property": "electric field gradients and quadrupole couplings", "method": {"name": "r²SCAN", "program": "dft", "known_error": "In our tests on 74 crystals, 83 quadrupole couplings of various elements lay typically 10% from the measured ones, and within 25% four times in five, though small ones can be far off."}, "notes": ["The gradients are for atoms at rest. Vzz is the tensor's principal value of largest size. A coupling is the size of eQVzz/h, for the isotope's tabulated quadrupole moment Q (Stone, IAEA, INDC(NDS)-0833, 2021). A site's number counts its element's sites in the structure's order.", "Spin–orbit coupling is left out, which can move the gradients at and beside Ce. In our tests it moved some heavy elements' by next to nothing, and Bi's in Bi₂Se₃ by over half.", "The remaining notes are on the crystal's structure and ground state.", "The gap in r²SCAN is typically 20 to 30% too narrow, by our tests."], "caution": "Some of these results are doubtful; see the notes after them.", "values": {"sites": {"Cs": {"Vzz_1e21_V_per_m2": -9.31, "asymmetry": 0.93, "isotope": "133Cs", "quadrupole_coupling_size_MHz": 0.772, "highest_NQR_line_MHz": 0.15}, "Ce": {"Vzz_1e21_V_per_m2": 15.8, "asymmetry": 0.18}, "O1": {"Vzz_1e21_V_per_m2": 1.62, "asymmetry": 0.93, "Vzz_axis": "at 90° to its shortest bond (to Ce)", "isotope": "17O", "quadrupole_coupling_size_MHz": 1.0, "highest_NQR_line_MHz": 0.268}, "O2": {"Vzz_1e21_V_per_m2": -1.6, "asymmetry": 0.61, "Vzz_axis": "towards a neighbouring Ce", "isotope": "17O", "quadrupole_coupling_size_MHz": 0.988, "highest_NQR_line_MHz": 0.279}, "O3": {"Vzz_1e21_V_per_m2": 0.66, "asymmetry": 0.97, "isotope": "17O", "quadrupole_coupling_size_MHz": 0.408, "highest_NQR_line_MHz": 0.108}}}, "structure": {"cell": {"a": 13.27, "b": 4.355, "c": 7.466, "beta": 100.33}, "sites": [["Cs", "4i", 0.3902, 0, 0.6424], ["Ce", "4i", 0.1442, 0, 0.8971], ["O", "2a", 0, 0, 0], ["O", "4i", 0.1347, 0, 0.6301], ["O", "4i", 0.3174, 0, 0.0233]], "relaxed_in": "r²SCAN", "starting_structure": "a calculated one from the Alexandria database"}, "ground_state": {"method": "r²SCAN", "program": "dft", "energy_above_hull_meV_per_atom": 97, "magnetic_order": "none"}, "notes_on_the_results": {"notes": ["By Löwdin's projections, O1's p orbital along the axis of Vzz holds 1.63 electrons, and the two across it 1.61 each on average; O2's p orbital along the axis of Vzz holds 1.55 electrons, and the two across it 1.61 each on average; O3's p orbital along the axis of Vzz holds 1.64 electrons, and the two across it 1.61 each on average. These counts move charge from anions to cations, so they compare only between sites with like neighbours, and to about 0.03 electron. In our tests an imbalance of under 0.2 electron followed the gradient poorly.", "Where the asymmetry is near 1, Vzz's sign and axis say little."]}, "run_times": {"this_property": ["r²SCAN single point with electric field gradients (9 atoms, 200 k-points): 14 s on 4 vCPUs (AMD EPYC).", "r²SCAN single point (9 atoms, 200 k-points): 23 s on 4 vCPUs (AMD EPYC).", "Together these used 2.5 vCPU-minutes."]}}